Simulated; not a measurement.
{"formula": "Ge2Sb2Te5", "space_group": "P-3m1", "property": "barrier to an atom's migration", "of": {"atom": "Te", "mechanism": "vacancy", "path": "the easiest"}, "method": {"name": "a search for hops in the learned potential PET-MAD, which gave no path to be calculated in r²SCAN+rVV10", "program": "UPET 0.3.1 and ASE 3.30", "known_error": "Nonmetals' vacancies in metals weren't tested against measurements, but plain r²SCAN missed 15 measured barriers of other vacancies by 0.12 eV on average."}, "notes": ["Within one search, any second potential only recalculates the energies, with no atom moved, and its figures aren't given here.", "The values leave out spin–orbit coupling."], "caution": "The crystal's structure or ground state is in some doubt; see the notes after the results.", "values": {"barrier_eV": null}, "structure": {"cell": {"a": 4.212, "c": 17.706}, "sites": [["Ge", "2c", 0, 0, 0.3343], ["Sb", "2d", "1/3", "2/3", 0.1138], ["Te", "1a", 0, 0, 0], ["Te", "2d", "1/3", "2/3", 0.4136], ["Te", "2d", "1/3", "2/3", 0.7878]], "relaxed_in": "r²SCAN+rVV10", "starting_structure": "a calculated one from the Materials Project"}, "ground_state": {"method": "r²SCAN+rVV10", "program": "dft", "energy_above_hull_meV_per_atom": 29, "magnetic_order": "none"}, "notes_on_the_results": {"notes": ["No barrier is given, since in the learned potential PET-MAD an atom of Sb leaves its own site and fills the vacancy, which is then no longer one of Te.", "The search ran in the learned potential PET-MAD, in a supercell of 81 atoms that repeats every 12.6 Å, with the crystal's lattice held. The vacancy and its saddles were then relaxed again in a cell of 243 atoms (21.8 Å), whose energies are given.", "The vacancy can rest in several forms. The lowest turned up only along one of the paths, and is at Te3 (1 atom of Sb has moved 3.0 Å). Another, which is 0.66 eV higher, is at Te3. Another, which is 1.08 eV higher, is at Te1. Another, which is 1.14 eV higher, is at Te2.", "Energies are counted from the vacancy's lowest form. The vacancy's lowest hops are one from Te3 to Te3, of 4.21 Å along a, with its saddle at 2.16 eV; one from Te3 to Te2, of 4.32 Å, at 2.20 eV; one from Te2 to Te2, of 3.91 Å along ⟨2 −2 1⟩, at 2.36 eV; one from Te2 to Te2, of 4.21 Å along a, at 2.37 eV; one from Te1 to Te1, of 4.21 Å along a, at 2.85 eV. Of 9 candidate hops, 7 were followed to a saddle.", "As the potential relaxes them, without DFT, the hops that it followed to a saddle cross the crystal in the ab plane at 2.16 eV, which fails a check and may be far off. That figure doesn't count as a value. Halfway along, and roughly relaxed by the potential in the smaller cell, one hop whose saddle wasn't reached lies at 1.57 eV. The search broke down there, so that is no result. Its band had its highest image at 8.93 eV when given up, which is no result either. Every barrier, place, length and energy here, but the perfect crystal's, comes from structures that the learned potential relaxed and DFT didn't.", "The remaining notes are on the crystal's structure and ground state.", "Another structure of this formula, one from the Materials Project in space group P-3m1 too but with its atoms arranged differently, lies 6 meV per atom below the crystal.", "The ground state's bands, in r²SCAN+rVV10, touch or overlap only slightly, and that functional can close a real gap.", "Spin–orbit coupling takes the ground state's density of states at the Fermi level from 0.06 to 0.03 per eV per atom."]}, "run_times": {"this_property": ["The learned potential PET-MAD, relaxations and nudged elastic bands for a vacancy's hops (80 atoms, at least 7 paths, minima and saddles relaxed again with 242 atoms): 18 min on 16 vCPUs (AMD EPYC)."]}}